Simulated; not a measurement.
{"material": "amorphous SiO₂/largely crystalline HfO₂ with an oxide layer of 75% Pa and 25% B", "family": "dipole layers between amorphous silica and largely crystalline hafnia", "design": {"dopant": "B", "codopant": "Pa", "share": 75}, "added_cations_1e14_per_cm2": {"B": 1.81, "Pa": 5.44}, "method": "Learned potentials made this structure. NEP89 quenched the two films, and PET-MAD relaxed them, and then, with every mass set to 25 u, melted the middle of the stack at 5000 K, held it at 3200 K for 4.5 ps, cooled it to 1400 K in 9 ps and then to 100 K, and relaxed it. r²SCAN at 500 eV (PAW, Γ point, dipole correction) then relaxed it for up to 12 steps, towards 0.12 eV/Å. Atoms tagged 0 stayed where the potentials put them, and those tagged 2 moved as one body. The undoped stacks' and crystalline oxides' values were calculated beforehand in the DFT code, with the same PAW files. A threshold shift is the vacuum step of a blank, which is the same stack with a layer of HfO₂, less this stack's.", "check_against_measurements": "This method missed its check: for six elements, differences between mean shifts were 0.32 V off, where 0.25 was allowed and predicting no change gives 0.44. That supports a large change's direction, and not its size. The other quantities are unchecked. No measured shift was compared for B. No measured shift was compared for Pa.", "limits": "There is no silicon channel, gate metal or fixed charge, and the layer was put at the interface by hand. The potentials have no explicit long-range electrostatics. PET-MAD's energies favour large dipoles more than r²SCAN's do, so it probably exaggerates differences between layers. The slab's free faces can set its gap. The melt's height is fixed by an assumed volume for each oxide, which the added thickness mostly repeats.", "note": "This is one small glass. Its step scatters from glass to glass by 0.6 to 1.2 V, depending on the layer, so only the mean of many is a prediction. A state's shares are as the DFT code divides it among the atoms, and another division would give other shares.", "zero_of_the_shifts": "The blank only adds HfO₂ to HfO₂, which should shift nothing, yet its vacuum step lies 0.26 ± 0.05 V from that of the stack with no layer, for an unknown cause. So the zero of these shifts is unsure by about that much, and those from the blank were mostly more negative than the measured ones. This layer's mean shift is negative from the blank and positive from the stack with no layer, so the calculation doesn't show which way it moves a threshold.", "threshold_shift_of_all_cells_V": {"mean": -0.244, "standard_error": 0.064, "cells": 126, "mean_from_the_stack_with_no_layer": 0.022}, "r2SCAN": {"vacuum_step_hafnia_less_silica_eV": -1.538, "slab_gap_eV": 2.924, "highest_filled_state_shares": {"O": 0.95, "Si": 0.0, "Hf": 0.03, "Pa": 0.01, "B": 0.01}, "lowest_empty_state_shares": {"O": 0.1, "Si": 0.0, "Hf": 0.01, "Pa": 0.89, "B": 0.0}, "threshold_shift_V": -0.007, "largest_force_left_eV_per_angstrom": 0.388, "dopants": {"B": {"effective_coordination_number": 2.93, "oxygen_bond_angstrom": 1.369, "share_of_its_oxygens_on_Si": 0.17, "share_of_its_oxygens_on_Hf": 0.67}, "Pa": {"effective_coordination_number": 5.85, "oxygen_bond_angstrom": 2.205, "share_of_its_oxygens_on_Si": 0.23, "share_of_its_oxygens_on_Hf": 0.7}}, "Si_O_Si_bridges": 42, "oxygens_on_one_Si": 12, "O_O_bonds": 0}, "structure_from_the_learned_potentials": {"cell_angstrom": [10.5, 10.5, 30.0], "elements": "O Si Si Si O O O Si O O O O O O O Si O O Si Si O O Si O O Si O O Si O Si O Si O Si O O O Si O O O O O Si Si O O O Si O O O O Si O O Si O O O O O Si O Si O Si Si Si O O O O O Hf O Hf O O Hf Hf Hf Hf Hf O O O Hf O O O O Hf O Hf O O O O O O O O O O O O O Hf O Hf Hf O Hf Hf O O O O Hf Hf O O O Hf O O Hf O Hf Hf Hf O O O Hf O O O O Hf O O O Pa Pa Pa B O Pa B Pa O O O O O O O O O O O O O O O O Pa", "tags": "11101010011010101100010010001110100001111110111101101010100001010011101011112111111121212122222122121222122212212221111121112221112222112212212111111111111111111111111111", "positions_angstrom": [[8.33, 5.314, 10.953], [5.705, 9.576, 10.249], [2.949, 8.768, 10.697], [6.634, 8.382, 7.695], [10.33, 5.5, 15.915], [3.826, 2.789, 9.01], [9.982, 5.832, 13.055], [9.465, 2.589, 8.463], [0.504, 2.255, 7.999], [7.664, 7.061, 12.794], [1.552, 8.5, 9.9], [0.215, 10.23, 7.956], [4.177, 9.277, 9.76], [9.564, 5.928, 6.276], [5.948, 0.669, 10.35], [0.152, 10.073, 6.321], [1.722, 2.991, 10.921], [6.561, 3.334, 11.033], [8.408, 1.641, 6.026], [4.251, 2.934, 7.47], [5.741, 6.997, 7.697], [4.155, 9.939, 14.069], [5.97, 5.375, 7.618], [7.142, 5.053, 6.554], [5.868, 5.995, 11.308], [5.689, 0.572, 6.288], [8.088, 7.968, 7.152], [10.138, 7.206, 8.586], [0.419, 1.993, 11.002], [2.674, 5.682, 13.172], [6.804, 4.863, 10.611], [8.391, 1.663, 7.661], [3.307, 3.165, 10.533], [6.766, 9.087, 9.137], [2.854, 0.858, 6.334], [1.548, 0.157, 5.662], [4.211, 0.313, 5.618], [1.058, 0.738, 10.168], [0.417, 7.331, 10.02], [8.386, 5.187, 20.616], [3.421, 7.34, 11.312], [1.865, 0.711, 13.975], [3.523, 4.745, 10.788], [4.683, 4.481, 7.171], [8.96, 6.428, 11.974], [2.675, 9.894, 13.48], [5.962, 8.715, 11.608], [9.603, 2.452, 10.102], [3.076, 2.492, 6.409], [3.156, 4.059, 17.468], [1.253, 6.069, 10.69], [6.43, 4.784, 9.054], [9.715, 7.586, 11.098], [9.149, 4.119, 8.066], [6.087, 7.258, 12.31], [2.651, 0.53, 7.944], [5.276, 7.11, 13.698], [9.586, 7.378, 7.052], [9.504, 0.503, 5.628], [8.792, 3.213, 5.627], [6.974, 1.133, 5.437], [4.263, 2.285, 11.526], [6.045, 9.573, 6.782], [5.857, 1.922, 11.366], [5.433, 1.809, 7.325], [8.686, 4.574, 6.572], [10.451, 1.644, 12.501], [0.338, 1.256, 14.067], [2.676, 5.912, 11.535], [1.196, 0.878, 8.578], [4.286, 9.169, 16.642], [10.424, 8.464, 6.155], [8.324, 2.67, 20.836], [6.519, 5.488, 18.885], [8.386, 10.481, 20.642], [5.346, 10.44, 15.556], [10.071, 1.332, 22.747], [3.018, 4.025, 20.438], [4.805, 0.061, 20.613], [8.275, 7.939, 20.86], [4.968, 1.453, 19.024], [10.121, 3.96, 20.321], [8.218, 6.669, 19.187], [8.286, 1.406, 19.079], [6.571, 5.11, 24.136], [9.71, 5.171, 18.454], [4.822, 9.062, 24.5], [3.395, 5.435, 18.377], [4.822, 7.694, 23.03], [8.211, 7.306, 17.13], [3.066, 3.86, 22.55], [6.57, 6.578, 22.741], [10.074, 3.86, 22.553], [10.07, 5.109, 24.139], [3.068, 1.331, 22.745], [6.371, 3.062, 16.064], [4.818, 3.813, 24.501], [1.323, 9.059, 24.502], [0.618, 8.019, 16.632], [10.07, 6.579, 22.746], [1.352, 8.074, 20.923], [1.322, 3.812, 24.513], [1.32, 1.002, 24.562], [8.32, 1.006, 24.561], [7.713, 2.659, 14.483], [8.317, 6.257, 24.56], [6.578, 3.858, 22.553], [4.822, 1.004, 24.554], [6.002, 4.744, 14.652], [4.821, 2.444, 23.029], [6.578, 9.108, 22.547], [6.577, 4.106, 20.434], [1.32, 7.694, 23.027], [1.319, 6.256, 24.56], [8.321, 7.696, 23.028], [10.024, 9.273, 20.338], [9.397, 10.193, 18.293], [3.413, 10.479, 18.411], [5.266, 1.479, 16.956], [9.965, 2.632, 18.783], [10.07, 10.356, 24.133], [4.896, 6.705, 19.2], [1.059, 0.051, 20.249], [6.581, 2.787, 18.903], [3.072, 6.58, 22.745], [6.573, 10.359, 24.132], [10.073, 9.108, 22.546], [3.458, 2.947, 18.648], [6.599, 9.386, 20.432], [10.122, 7.653, 19.052], [1.32, 2.447, 23.036], [8.322, 2.448, 23.034], [3.07, 10.355, 24.132], [8.326, 3.814, 24.511], [4.739, 7.963, 20.86], [1.368, 2.877, 20.945], [3.069, 5.108, 24.137], [6.574, 1.33, 22.742], [1.784, 8.562, 13.851], [4.822, 6.256, 24.563], [8.324, 9.062, 24.503], [4.175, 5.759, 14.858], [3.07, 9.107, 22.545], [2.49, 6.306, 15.826], [9.234, 7.834, 14.775], [0.76, 6.859, 14.532], [9.765, 3.483, 16.658], [7.242, 6.428, 15.447], [3.653, 9.257, 17.784], [6.764, 1.396, 12.597], [9.164, 9.279, 16.326], [6.777, 1.967, 13.829], [2.865, 9.553, 20.439], [9.947, 0.124, 14.828], [8.174, 2.005, 16.982], [1.559, 4.096, 17.239], [2.767, 9.861, 11.857], [3.276, 8.117, 18.541], [1.33, 5.218, 19.946], [0.232, 2.575, 15.01], [5.607, 1.809, 14.568], [6.512, 7.977, 19.01], [7.107, 9.548, 15.635], [7.79, 4.565, 16.477], [4.722, 5.26, 20.637], [6.591, 0.208, 18.864], [4.787, 2.699, 20.845], [4.171, 4.02, 16.213], [5.403, 6.624, 16.325], [1.042, 6.379, 17.99]]}, "structure_after_r2SCAN": {"cell_angstrom": [10.5, 10.5, 30.0], "elements": "O Si Si Si O O O Si O O O O O O O Si O O Si Si O O Si O O Si O O Si O Si O Si O Si O O O Si O O O O O Si Si O O O Si O O O O Si O O Si O O O O O Si O Si O Si Si Si O O O O O Hf O Hf O O Hf Hf Hf Hf Hf O O O Hf O O O O Hf O Hf O O O O O O O O O O O O O Hf O Hf Hf O Hf Hf O O O O Hf Hf O O O Hf O O Hf O Hf Hf Hf O O O Hf O O O O Hf O O O Pa Pa Pa B O Pa B Pa O O O O O O O O O O O O O O O O Pa", "tags": "11101010011010101100010010001110100001111110111101101010100001010011101011112111111121212122222122121222122212212221111121112221112222112212212111111111111111111111111111", "positions_angstrom": [[8.331, 5.434, 10.836], [5.737, 9.624, 10.264], [2.953, 8.818, 10.655], [6.634, 8.382, 7.695], [9.893, 5.565, 15.691], [3.826, 2.789, 9.01], [9.964, 5.88, 12.934], [9.465, 2.589, 8.463], [0.504, 2.255, 7.999], [7.631, 7.059, 12.755], [1.571, 8.543, 9.839], [0.215, 10.23, 7.956], [4.2, 9.375, 9.775], [9.564, 5.928, 6.276], [6.044, 0.69, 10.483], [0.152, 10.073, 6.321], [1.771, 2.972, 10.941], [6.641, 3.391, 11.032], [8.408, 1.641, 6.026], [4.251, 2.934, 7.47], [5.741, 6.997, 7.697], [4.159, 10.103, 13.926], [5.97, 5.375, 7.618], [7.142, 5.053, 6.554], [5.843, 6.01, 11.276], [5.689, 0.572, 6.288], [8.088, 7.968, 7.152], [10.138, 7.206, 8.586], [0.433, 2.018, 10.987], [2.58, 5.758, 13.094], [6.818, 4.907, 10.584], [8.391, 1.663, 7.661], [3.35, 3.176, 10.54], [6.766, 9.087, 9.137], [2.854, 0.858, 6.334], [1.548, 0.157, 5.662], [4.211, 0.313, 5.618], [1.044, 0.748, 10.165], [0.424, 7.395, 9.985], [7.939, 5.301, 20.418], [3.422, 7.379, 11.259], [1.815, 0.719, 13.987], [3.51, 4.774, 10.763], [4.683, 4.481, 7.171], [8.936, 6.511, 11.886], [2.636, 9.929, 13.441], [5.951, 8.734, 11.612], [9.614, 2.479, 10.1], [3.076, 2.492, 6.409], [2.681, 4.147, 17.305], [1.239, 6.114, 10.629], [6.43, 4.784, 9.054], [9.729, 7.691, 11.076], [9.149, 4.119, 8.066], [6.056, 7.269, 12.266], [2.651, 0.53, 7.944], [5.255, 7.087, 13.663], [9.586, 7.378, 7.052], [9.504, 0.503, 5.628], [8.792, 3.213, 5.627], [6.974, 1.133, 5.437], [4.353, 2.358, 11.552], [6.045, 9.573, 6.782], [5.959, 1.994, 11.44], [5.433, 1.809, 7.325], [8.686, 4.574, 6.572], [10.443, 1.684, 12.482], [0.312, 1.328, 14.044], [2.653, 5.956, 11.462], [1.196, 0.878, 8.578], [4.013, 9.255, 16.478], [10.424, 8.464, 6.155], [7.811, 2.785, 20.573], [6.111, 5.626, 18.703], [7.935, 10.601, 20.434], [5.22, 10.514, 15.508], [9.602, 1.435, 22.516], [2.577, 4.146, 20.246], [4.317, 0.161, 20.404], [7.84, 8.063, 20.652], [4.457, 1.549, 18.825], [9.675, 4.079, 20.102], [7.813, 6.79, 19.011], [7.874, 1.527, 18.845], [6.102, 5.214, 23.905], [9.38, 5.366, 18.332], [4.353, 9.166, 24.269], [2.937, 5.503, 18.249], [4.353, 7.798, 22.799], [7.881, 7.386, 16.923], [2.597, 3.964, 22.319], [6.101, 6.682, 22.51], [9.605, 3.964, 22.322], [9.601, 5.213, 23.908], [2.599, 1.435, 22.514], [5.966, 3.193, 16.242], [4.349, 3.917, 24.269], [0.854, 9.163, 24.271], [0.395, 8.046, 16.518], [9.6, 6.683, 22.514], [0.902, 8.141, 20.662], [0.854, 3.916, 24.281], [0.851, 1.106, 24.331], [7.851, 1.109, 24.33], [7.983, 3.067, 14.417], [7.848, 6.361, 24.328], [6.108, 3.962, 22.322], [4.352, 1.107, 24.323], [5.732, 4.704, 14.669], [4.352, 2.548, 22.798], [6.109, 9.211, 22.316], [6.12, 4.215, 20.199], [0.851, 7.798, 22.796], [0.85, 6.36, 24.328], [7.852, 7.8, 22.797], [9.581, 9.425, 20.144], [9.034, 10.383, 18.135], [2.962, 10.535, 18.187], [4.728, 1.567, 16.77], [9.491, 2.807, 18.533], [9.602, 10.46, 23.902], [4.496, 6.807, 18.956], [0.679, 0.132, 20.091], [6.009, 2.991, 18.541], [2.603, 6.684, 22.514], [6.104, 10.463, 23.901], [9.604, 9.212, 22.315], [2.94, 3.017, 18.472], [6.152, 9.526, 20.217], [9.655, 7.868, 18.799], [0.851, 2.551, 22.805], [7.854, 2.552, 22.803], [2.601, 10.459, 23.9], [7.857, 3.918, 24.28], [4.27, 8.065, 20.612], [0.903, 2.994, 20.714], [2.6, 5.212, 23.906], [6.105, 1.434, 22.511], [1.83, 8.584, 13.903], [4.353, 6.36, 24.331], [7.855, 9.166, 24.272], [3.949, 5.796, 14.794], [2.601, 9.211, 22.314], [2.2, 6.261, 15.712], [9.156, 8.006, 14.634], [0.6, 6.922, 14.444], [9.371, 3.536, 16.3], [7.026, 6.411, 15.332], [3.263, 9.336, 17.552], [6.939, 1.615, 12.671], [8.995, 9.359, 16.211], [7.074, 2.206, 13.895], [2.439, 9.565, 20.195], [9.824, 0.29, 14.812], [7.729, 2.065, 16.816], [1.084, 4.25, 17.13], [2.677, 9.883, 11.824], [2.852, 8.179, 18.277], [0.905, 5.375, 19.878], [0.271, 2.667, 14.968], [6.021, 1.82, 14.73], [6.096, 8.118, 18.8], [6.967, 9.592, 15.592], [7.462, 4.672, 16.536], [4.297, 5.376, 20.416], [6.137, 0.385, 18.686], [4.353, 2.809, 20.62], [3.798, 4.089, 16.138], [5.153, 6.676, 16.225], [0.657, 6.477, 17.952]]}, "run_times": ["melt and quench of 2 cells with the learned potential PET-MAD, 64 runs (170 atoms): 2,174 to 5,826 s each on 4 vCPUs (AMD EPYC, Intel Xeon).", "r²SCAN relaxation, 128 runs (170 atoms): 224 to 2,794 s each on 16 vCPUs (AMD EPYC, Intel Xeon).", "HSE06 single point, 4 runs (170 atoms): 547 to 1,471 s each on 16 vCPUs (AMD EPYC, Intel Xeon)."]}